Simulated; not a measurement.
{"formula": "TlCrGeCl6", "space_group": "P312", "property": "altermagnetism and spin splitting", "method": {"name": "r²SCAN+U+rVV10 (U = 1 eV on Cr)", "program": "dft", "known_error": "Its classing of a given order agreed with a second analysis for all 137 antiferromagnets in our tests, so it is as sure as the calculated order and structure."}, "notes": ["These values belong to the calculated collinear order, which may well not be the real one, and another order would have others.", "The values leave out spin–orbit coupling.", "The remaining notes are on the crystal's structure and ground state.", "In our tests on five chlorides and bromides, the gap in r²SCAN with a U was up to 1.5 eV too narrow.", "r²SCAN+U+rVV10 can choose the wrong magnetic order, or give one to a crystal that really has none."], "values": {"is_altermagnet": false, "largest_spin_moment_within_a_sphere_μB": 2.73}, "structure": {"cell": {"a": 6.558, "c": 6.762}, "sites": [["Tl", "1a", 0, 0, 0], ["Cr", "1d", "1/3", "2/3", 0.5], ["Ge", "1f", "2/3", "1/3", 0.5], ["Cl", "6l", 0.0335, 0.3836, 0.2948]], "relaxed_in": "r²SCAN+U+rVV10 (U = 1 eV on Cr)", "starting_structure": "a calculated one from the Alexandria database"}, "ground_state": {"method": "r²SCAN+U+rVV10", "program": "dft", "energy_above_hull_meV_per_atom": 67, "magnetic_order": "antiferromagnetic"}, "notes_on_the_results": {"notes": ["In the calculated order, spins are opposed in 2/3 of the Cr–Cr pairs at 6.56 Å and in all at 6.76 Å. The real crystal's pattern can be another.", "It isn't an altermagnet, since a translation takes one spin's atoms to the other's, which makes the two spins' bands the same at every k-point. None of the orders that were searched is one."]}}